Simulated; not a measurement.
{"material": "amorphous SiO₂/largely crystalline HfO₂ with an oxide layer of 50% Ta and 50% Tl", "family": "dipole layers between amorphous silica and largely crystalline hafnia", "design": {"dopant": "Tl", "codopant": "Ta", "share": 50}, "added_cations_1e14_per_cm2": {"Ta": 3.63, "Tl": 3.63}, "method": "Learned potentials made this structure. NEP89 quenched the two films, and PET-MAD relaxed them, and then, with every mass set to 25 u, melted the middle of the stack at 5000 K, held it at 3200 K for 4.5 ps, cooled it to 1400 K in 9 ps and then to 100 K, and relaxed it. r²SCAN at 500 eV (PAW, Γ point, dipole correction) then relaxed it for up to 12 steps, towards 0.12 eV/Å. Atoms tagged 0 stayed where the potentials put them, and those tagged 2 moved as one body. The undoped stacks' and crystalline oxides' values were calculated beforehand in the DFT code, with the same PAW files. A threshold shift is the vacuum step of a blank, which is the same stack with a layer of HfO₂, less this stack's.", "check_against_measurements": "This method missed its check: for six elements, differences between mean shifts were 0.32 V off, where 0.25 was allowed and predicting no change gives 0.44. That supports a large change's direction, and not its size. The other quantities are unchecked. No measured shift was compared for Tl.", "limits": "There is no silicon channel, gate metal or fixed charge, and the layer was put at the interface by hand. The potentials have no explicit long-range electrostatics. PET-MAD's energies favour large dipoles more than r²SCAN's do, so it probably exaggerates differences between layers. The slab's free faces can set its gap. The melt's height is fixed by an assumed volume for each oxide, which the added thickness mostly repeats.", "note": "This is one small glass. Its step scatters from glass to glass by 0.6 to 1.2 V, depending on the layer, so only the mean of many is a prediction. A state's shares are as the DFT code divides it among the atoms, and another division would give other shares.", "zero_of_the_shifts": "The blank only adds HfO₂ to HfO₂, which should shift nothing, yet its vacuum step lies 0.26 ± 0.05 V from that of the stack with no layer, for an unknown cause. So the zero of these shifts is unsure by about that much, and those from the blank were mostly more negative than the measured ones.", "threshold_shift_of_all_cells_V": {"mean": -0.627, "standard_error": 0.073, "cells": 128, "mean_from_the_stack_with_no_layer": -0.362}, "r2SCAN": {"vacuum_step_hafnia_less_silica_eV": -1.961, "slab_gap_eV": 2.592, "highest_filled_state_shares": {"O": 0.56, "Si": 0.03, "Hf": 0.0, "Ta": 0.0, "Tl": 0.4}, "lowest_empty_state_shares": {"O": 0.39, "Si": 0.0, "Hf": 0.3, "Ta": 0.31, "Tl": 0.0}, "threshold_shift_V": -0.042, "largest_force_left_eV_per_angstrom": 0.096, "dopants": {"Ta": {"effective_coordination_number": 4.58, "oxygen_bond_angstrom": 1.91, "share_of_its_oxygens_on_Si": 0.21, "share_of_its_oxygens_on_Hf": 0.79}, "Tl": {"effective_coordination_number": 5.19, "oxygen_bond_angstrom": 2.752, "share_of_its_oxygens_on_Si": 0.6, "share_of_its_oxygens_on_Hf": 0.4}}, "Si_O_Si_bridges": 44, "oxygens_on_one_Si": 9, "O_O_bonds": 0}, "structure_from_the_learned_potentials": {"cell_angstrom": [10.5, 10.5, 30.0], "elements": "O O Si O Si Si Si O O O O Si O O O O O O O Si O Si O Si O Si Si O O Si O Si O O O O O Si O O Si O Si Si O O Si O O O O Si Si O O O Si O Si O O O O O O O O Si O Si Si O Hf O O Hf O Hf O O Hf O Hf O O O O O Hf Hf O O Hf O O O O Hf O O Hf O O O O O O O Hf Hf O O O O Hf O Hf O Hf Hf O O Hf Hf Hf O O Hf O O Hf O Hf O O O O Hf O Hf O O O O O O O O Ta Ta O Tl O O O Tl O O Tl Ta O Tl O Ta", "tags": "01110001101101101001010101101101101111000100010111111011000110001001110122111111122221211221121121211211112212212122222112221121222221112211212111111111111111111111", "positions_angstrom": [[1.367, 3.552, 9.23], [10.091, 5.85, 11.344], [6.78, 5.055, 9.814], [6.058, 5.187, 13.103], [2.68, 0.043, 7.435], [1.785, 3.06, 7.734], [7.221, 2.867, 6.119], [3.78, 9.488, 12.914], [8.943, 8.977, 11.086], [1.906, 1.447, 7.667], [6.31, 9.586, 11.589], [5.413, 9.287, 12.936], [5.672, 4.278, 8.822], [1.166, 8.689, 11.939], [5.602, 7.67, 13.084], [3.459, 10.0, 8.781], [4.61, 0.209, 17.784], [0.466, 3.497, 6.809], [2.461, 7.602, 8.761], [1.53, 8.354, 15.312], [6.526, 1.433, 5.718], [2.701, 8.215, 12.328], [8.234, 2.994, 7.471], [7.654, 9.947, 10.765], [9.153, 5.465, 6.741], [6.512, 6.555, 12.376], [9.18, 3.157, 14.496], [6.089, 9.77, 6.952], [9.37, 1.953, 13.418], [6.327, 2.851, 15.044], [8.081, 5.749, 9.06], [0.036, 9.403, 11.065], [1.54, 4.213, 11.836], [5.876, 3.805, 6.332], [10.099, 2.742, 10.966], [0.318, 6.028, 13.56], [6.275, 6.325, 10.766], [1.218, 3.006, 10.756], [10.291, 7.312, 8.054], [7.688, 7.738, 7.53], [4.943, 3.433, 7.643], [0.003, 0.34, 11.799], [8.811, 6.591, 7.862], [9.366, 3.856, 6.589], [3.839, 0.305, 6.288], [3.65, 8.362, 10.891], [5.399, 0.698, 6.684], [2.152, 1.777, 11.079], [8.811, 4.447, 13.574], [6.334, 2.697, 13.43], [2.281, 7.9, 13.999], [1.077, 5.745, 12.087], [9.342, 5.798, 12.842], [5.242, 8.067, 8.742], [7.049, 3.917, 10.994], [3.331, 5.049, 17.079], [3.756, 8.474, 9.313], [8.5, 3.417, 5.2], [6.584, 8.789, 8.119], [4.469, 3.583, 11.804], [2.468, 6.543, 11.978], [1.533, 9.385, 7.139], [3.312, 3.668, 7.432], [7.314, 9.8, 9.168], [6.02, 10.149, 14.141], [0.505, 9.265, 9.532], [5.182, 1.82, 7.874], [9.445, 1.559, 11.834], [10.374, 8.299, 15.426], [5.971, 3.781, 12.251], [1.046, 8.33, 8.318], [8.075, 0.976, 11.172], [8.51, 9.562, 23.266], [5.012, 0.498, 24.793], [6.504, 8.914, 19.235], [3.581, 7.288, 20.786], [4.278, 1.436, 20.356], [7.04, 7.816, 20.728], [8.436, 9.291, 21.19], [5.374, 6.74, 20.868], [0.092, 2.621, 20.687], [10.257, 5.43, 22.985], [1.505, 4.311, 23.27], [3.26, 0.174, 22.982], [3.258, 5.422, 22.975], [9.57, 3.061, 18.84], [10.26, 0.179, 22.974], [3.254, 7.855, 18.892], [9.224, 5.331, 19.071], [6.76, 6.898, 24.367], [1.508, 0.496, 24.794], [4.475, 9.453, 20.929], [3.144, 9.294, 17.381], [1.505, 2.938, 24.744], [7.178, 0.472, 17.684], [0.45, 4.892, 17.82], [5.005, 2.94, 24.748], [8.92, 1.012, 18.557], [3.257, 2.896, 22.788], [4.596, 3.239, 18.642], [6.839, 3.538, 20.47], [8.507, 5.75, 24.8], [5.367, 1.765, 15.818], [3.026, 5.502, 19.904], [1.568, 9.18, 21.146], [8.794, 6.575, 17.465], [10.258, 8.153, 22.787], [6.759, 8.151, 22.784], [5.808, 0.266, 19.334], [10.259, 6.9, 24.372], [5.009, 5.748, 24.789], [8.738, 6.895, 20.325], [10.26, 2.903, 22.786], [8.742, 4.053, 21.081], [3.26, 6.895, 24.363], [3.259, 8.147, 22.779], [10.26, 1.646, 24.368], [6.761, 0.179, 22.976], [6.76, 1.644, 24.372], [3.206, 3.375, 20.46], [1.782, 1.54, 21.234], [8.51, 0.496, 24.794], [1.509, 9.561, 23.266], [3.259, 1.645, 24.372], [10.184, 8.623, 20.388], [5.026, 4.047, 21.175], [8.508, 8.192, 24.74], [2.017, 6.182, 18.242], [5.008, 8.19, 24.737], [8.511, 2.938, 24.742], [5.008, 4.307, 23.269], [6.76, 5.426, 22.978], [8.509, 4.313, 23.272], [1.985, 7.502, 16.665], [7.202, 1.689, 19.884], [9.52, 9.314, 18.421], [1.511, 8.19, 24.738], [5.01, 9.561, 23.266], [2.448, 2.55, 16.512], [5.97, 10.208, 16.127], [1.511, 5.749, 24.796], [1.41, 4.111, 21.225], [6.754, 2.9, 22.791], [10.338, 1.275, 17.189], [10.413, 3.376, 15.522], [2.235, 10.422, 18.864], [1.67, 2.842, 19.036], [9.98, 0.724, 20.199], [2.834, 0.164, 20.561], [9.14, 8.272, 16.858], [4.708, 8.713, 16.281], [4.457, 1.384, 10.688], [7.316, 4.775, 19.005], [0.513, 7.039, 19.388], [7.588, 8.828, 16.14], [3.374, 4.675, 13.728], [5.552, 4.14, 15.728], [7.895, 2.801, 15.466], [5.842, 6.542, 17.145], [0.708, 2.928, 17.29], [1.991, 9.83, 15.836], [2.212, 1.167, 13.537], [8.082, 6.801, 12.777], [4.127, 3.389, 16.895]]}, "structure_after_r2SCAN": {"cell_angstrom": [10.5, 10.5, 30.0], "elements": "O O Si O Si Si Si O O O O Si O O O O O O O Si O Si O Si O Si Si O O Si O Si O O O O O Si O O Si O Si Si O O Si O O O O Si Si O O O Si O Si O O O O O O O O Si O Si Si O Hf O O Hf O Hf O O Hf O Hf O O O O O Hf Hf O O Hf O O O O Hf O O Hf O O O O O O O Hf Hf O O O O Hf O Hf O Hf Hf O O Hf Hf Hf O O Hf O O Hf O Hf O O O O Hf O Hf O O O O O O O O Ta Ta O Tl O O O Tl O O Tl Ta O Tl O Ta", "tags": "01110001101101101001010101101101101111000100010111111011000110001001110122111111122221211221121121211211112212212122222112221121222221112211212111111111111111111111", "positions_angstrom": [[1.367, 3.552, 9.23], [10.171, 5.685, 11.278], [6.809, 5.006, 9.801], [6.198, 5.049, 13.098], [2.68, 0.043, 7.435], [1.785, 3.06, 7.734], [7.221, 2.867, 6.119], [3.863, 9.364, 12.914], [8.988, 8.886, 11.081], [1.906, 1.447, 7.667], [6.358, 9.433, 11.538], [5.484, 9.142, 12.893], [5.672, 4.278, 8.822], [1.226, 8.601, 11.953], [5.689, 7.533, 13.085], [3.459, 10.0, 8.781], [4.929, -0.1, 17.658], [0.466, 3.497, 6.809], [2.461, 7.602, 8.761], [1.787, 8.116, 15.229], [6.526, 1.433, 5.718], [2.772, 8.086, 12.27], [8.234, 2.994, 7.471], [7.701, 9.858, 10.755], [9.153, 5.465, 6.741], [6.607, 6.43, 12.373], [9.388, 3.044, 14.468], [6.089, 9.77, 6.952], [9.495, 1.836, 13.4], [6.583, 2.661, 14.964], [8.081, 5.749, 9.06], [0.083, 9.314, 11.079], [1.622, 4.055, 11.847], [5.876, 3.805, 6.332], [10.158, 2.625, 10.94], [0.433, 5.948, 13.476], [6.293, 6.242, 10.78], [1.271, 2.901, 10.717], [10.291, 7.312, 8.054], [7.688, 7.738, 7.53], [4.943, 3.433, 7.643], [0.07, 0.242, 11.812], [8.811, 6.591, 7.862], [9.366, 3.856, 6.589], [3.839, 0.305, 6.288], [3.708, 8.32, 10.878], [5.399, 0.698, 6.684], [2.211, 1.657, 10.946], [8.976, 4.345, 13.583], [6.6, 2.55, 13.354], [2.495, 7.628, 13.904], [1.168, 5.6, 12.006], [9.454, 5.678, 12.788], [5.242, 8.067, 8.742], [7.13, 3.845, 10.94], [3.628, 4.726, 16.976], [3.756, 8.474, 9.313], [8.5, 3.417, 5.2], [6.584, 8.789, 8.119], [4.587, 3.415, 11.875], [2.513, 6.44, 11.798], [1.533, 9.385, 7.139], [3.312, 3.668, 7.432], [7.314, 9.8, 9.168], [6.186, 10.0, 14.052], [0.505, 9.265, 9.532], [5.182, 1.82, 7.874], [9.511, 1.454, 11.82], [10.642, 8.124, 15.31], [6.104, 3.65, 12.233], [1.046, 8.33, 8.318], [8.126, 0.874, 11.199], [8.868, 9.181, 23.121], [5.37, 0.116, 24.648], [6.85, 8.606, 19.084], [3.928, 6.933, 20.633], [4.612, 1.091, 20.206], [7.378, 7.495, 20.567], [8.783, 8.949, 21.053], [5.723, 6.403, 20.722], [0.44, 2.28, 20.536], [10.615, 5.049, 22.84], [1.863, 3.93, 23.125], [3.618, -0.207, 22.837], [3.616, 5.04, 22.83], [9.916, 2.73, 18.696], [10.618, -0.202, 22.829], [3.613, 7.507, 18.74], [9.553, 5.017, 18.899], [7.118, 6.516, 24.222], [1.866, 0.115, 24.65], [4.842, 9.117, 20.799], [3.471, 8.971, 17.261], [1.863, 2.557, 24.6], [7.501, 0.186, 17.546], [0.789, 4.573, 17.717], [5.362, 2.558, 24.603], [9.253, 0.693, 18.41], [3.615, 2.514, 22.643], [4.919, 2.914, 18.522], [7.189, 3.213, 20.321], [8.865, 5.368, 24.656], [5.684, 1.538, 15.76], [3.362, 5.166, 19.767], [1.925, 8.807, 21.004], [9.14, 6.258, 17.298], [10.616, 7.772, 22.643], [7.116, 7.77, 22.639], [6.142, -0.042, 19.197], [10.617, 6.519, 24.228], [5.367, 5.367, 24.645], [9.062, 6.571, 20.15], [10.618, 2.522, 22.642], [9.087, 3.701, 20.944], [3.618, 6.513, 24.218], [3.617, 7.766, 22.634], [10.618, 1.265, 24.223], [7.118, -0.203, 22.832], [7.118, 1.263, 24.227], [3.56, 3.034, 20.303], [2.116, 1.176, 21.102], [8.868, 0.115, 24.649], [1.867, 9.18, 23.121], [3.617, 1.263, 24.228], [10.527, 8.297, 20.236], [5.376, 3.696, 21.038], [8.866, 7.81, 24.595], [2.349, 5.866, 18.104], [5.366, 7.808, 24.592], [8.869, 2.557, 24.597], [5.366, 3.925, 23.124], [7.118, 5.045, 22.833], [8.867, 3.932, 23.127], [2.23, 7.222, 16.556], [7.545, 1.363, 19.752], [9.823, 8.986, 18.284], [1.869, 7.809, 24.594], [5.368, 9.179, 23.121], [2.734, 2.245, 16.345], [6.269, 9.917, 16.012], [1.869, 5.368, 24.651], [1.765, 3.749, 21.085], [7.112, 2.518, 22.646], [10.639, 0.972, 17.014], [10.676, 3.186, 15.44], [2.56, 10.085, 18.741], [2.013, 2.492, 18.888], [10.317, 0.392, 20.046], [3.175, -0.188, 20.432], [9.412, 7.979, 16.718], [5.028, 8.401, 16.156], [4.561, 1.273, 10.66], [7.66, 4.431, 18.848], [0.859, 6.721, 19.272], [7.854, 8.532, 15.999], [3.522, 4.706, 13.736], [5.74, 3.922, 15.597], [8.126, 2.692, 15.463], [6.157, 6.213, 16.992], [1.013, 2.624, 17.152], [2.323, 9.561, 15.743], [2.282, 1.04, 13.417], [8.187, 6.672, 12.741], [4.414, 3.047, 16.782]]}, "run_times": ["melt and quench of 2 cells with the learned potential PET-MAD, 64 runs (164 atoms): 2,117 to 5,622 s each on 4 vCPUs (AMD EPYC, Intel Xeon).", "r²SCAN relaxation, 128 runs (164 atoms): 115 to 777 s each on 16 vCPUs (AMD EPYC, Intel Xeon).", "HSE06 single point, 4 runs (164 atoms): 643 to 810 s each on 16 vCPUs (AMD EPYC)."]}